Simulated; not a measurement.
{"formula": "TlNi2SbO6", "space_group": "R3", "property": "relaxed structure and formation energy", "method": {"name": "r²SCAN+U (U = 2.4 eV on Ni)", "program": "our DFT code", "known_error": "On oxides and halides with a U in our tests, it missed measured formation enthalpies by 0.03 eV per atom and volumes by 1% on average. Its competing phases and elements may have used any of our builds. Put on one zero, their energies agreed within 0.13 meV per atom in nine of ten, but about one magnetic run in fifty ended in another state."}, "notes": ["A learned potential took the relaxation's first steps, and DFT finished it. No distortion of lower symmetry was looked for, except any that an order of spins or orbitals brings, so the crystal may be unstable against one.", "The values with spin–orbit coupling rest on a further run, with no atom moved and the spins started along c. All the others leave it out. In our tests on six compounds, our DFT code and VASP differed by 0.01 eV per atom on average in the coupling's effect on the formation energy.", "The hull is built from a list of measured and predicted phases of these elements, in the same method. Most of those were relaxed by a learned potential and then loosely by DFT, which in a few left the potential's cell as it was.", "The energies of the metals with a U, and of O₂, F₂ and Cl₂, each have a shift that is fitted to measured formation enthalpies.", "A label such as Ni1 counts that element's sites, in the structure's order.", "The formation energy is relative to hcp Tl, Ni's fitted energy, rhombohedral Sb and O₂'s fitted energy.", "Our list of phases has no other structure of this formula, so none was compared.", "In our tests on oxides of divalent Mn or Ni, the gap in r²SCAN with a U was mostly too narrow, by up to 1.8 eV.", "r²SCAN+U can choose the wrong magnetic order, or give one to a crystal that really has none."], "values": {"formation_energy_eV_per_atom": -1.306, "energy_above_hull_meV_per_atom": 10, "band_gap_eV": 1.06, "gap_is_direct": false, "least_direct_gap_eV": 1.15, "density_g_per_cm3": 7.83, "volume_Å3_per_atom": 11.44, "magnetic_order": "ferrimagnetic", "kind_of_order_is_decided_in_this_method": true, "net_moment_μB_per_formula_unit": 0.0, "formation_energy_with_spin_orbit_eV_per_atom": -1.292, "band_gap_with_spin_orbit_eV": 1.05, "dimensions_of_bonding": 3, "is_polar": true, "nearest_neighbours_Å": {"Sb–O": 1.98, "Ni–O": 2.03, "Tl–O": 2.17}, "neighbours": {"Tl": "6 O (3 at 2.17 and 3 at 2.42 Å)", "Ni1": "6 O (3 at 2.03 and 3 at 2.12 Å) [NiO₆ octahedron, angles 80 to 99°]", "Ni2": "6 O (3 at 2.06 and 3 at 2.14 Å) [NiO₆ octahedron, angles 75 to 100°]", "Sb": "6 O (3 at 1.98 and 3 at 2.04 Å) [SbO₆ octahedron, angles 80 to 102°]", "O1": "1 Sb at 1.98 Å, 2 Ni at 2.06 and 2.12 Å and 1 Tl at 2.42 Å", "O2": "2 Ni at 2.03 and 2.14 Å, 1 Sb at 2.04 Å and 1 Tl at 2.17 Å"}, "shortest_distances_of_other_pairs_Å": {"Ni–Sb": 2.89, "Tl–Ni": 3.0, "Tl–Sb": 3.72, "Ni–Ni": 3.78}, "lowest_mixture_of_other_formulas": [{"formula": "NiSb2O6", "space_group": "P4_2/mnm", "share_of_atoms": 0.45, "formation_energy_eV_per_atom": -1.619, "structure_is_from": "the Materials Project"}, {"formula": "NiO", "space_group": "Fm-3m", "share_of_atoms": 0.3, "formation_energy_eV_per_atom": -1.234, "structure_is_from": "the Materials Project"}, {"formula": "Tl2O3", "space_group": "Ia-3", "share_of_atoms": 0.25, "formation_energy_eV_per_atom": -0.872, "structure_is_from": "the Materials Project"}], "energy_above_that_mixture_meV_per_atom": 10}, "structure": {"cell": {"a": 5.292, "c": 14.149}, "sites": [["Tl", "3a", 0, 0, 0], ["Ni", "3a", 0, 0, 0.2122], ["Ni", "3a", 0, 0, 0.7218], ["Sb", "3a", 0, 0, 0.5172], ["O", "9b", 0.0067, 0.323, 0.1222], ["O", "9b", 0.0665, 0.7008, 0.2812]], "relaxed_in": "r²SCAN+U (U = 2.4 eV on Ni)", "before_relaxation": {"source": "a calculated one from the Alexandria database", "space_group": "R3", "cell": {"a": 5.354, "c": 14.318}, "sites": [["Tl", "3a", 0, 0, 0], ["Ni", "3a", 0, 0, 0.2127], ["Ni", "3a", 0, 0, 0.7221], ["Sb", "3a", 0, 0, 0.5169], ["O", "9b", 0.0064, 0.3222, 0.1217], ["O", "9b", 0.0664, 0.7001, 0.2805]]}}, "notes_on_the_results": {"notes": ["Through its 6 O, Tl shares a face with 1 Ni, edges with 3 Ni, and corners with 3 Ni and 6 Sb. Through its 6 O, Ni1 shares a face with 1 Tl, edges with 3 Sb, and corners with 3 Tl and 6 Ni (Ni–O–Ni 130 to 142°). Through its 6 O, Ni2 shares a face with 1 Sb, edges with 3 Tl, and corners with 6 Ni (Ni–O–Ni 130 to 142°) and 3 Sb. Through its 6 O, Sb shares a face with 1 Ni, edges with 3 Ni, and corners with 6 Tl and 3 Ni.", "The relaxed crystal is itself among the listed phases, one from Alexandria.", "Its opposed Ni moments are equal, as in an antiferromagnet, and it counts as ferrimagnetic only because no symmetry relates their sites.", "Occupations of the d shells' natural orbitals, out of 1 for each spin, with U = 2.4 eV on Ni: Ni1, majority 1.00 × 3, 0.99 × 2 and minority 0.99 × 3, 0.15 × 2; Ni2, majority 1.00 × 3, 0.99 × 2 and minority 1.00 × 3, 0.14 × 2.", "The band gap is indirect, from a point near k = (0, 0, 1.14) to Γ. Both edges of the gap belong to the spin of the positive moments. The least direct gap within one spin lies at Γ. Here k is in the reciprocal axes of the conventional cell."]}, "run_times": {"relaxation_and_ground_state": ["The learned potential PET-OMat, first guess at the structure, which DFT may not use (10 atoms): 9 s on 4 vCPUs (Intel Xeon).", "Our DFT code, r²SCAN+U single point, 4 runs (10 atoms, spin-polarised): from 11 s (98 k-points) to 68 s (8×8×8 k-mesh) on 4 vCPUs, summing to 2.5 min.", "Our DFT code, r²SCAN+U relaxation, 2 runs (10 atoms, spin-polarised, 6 steps): 15 s (98 k-points) and 19 s (196 k-points) on 4 vCPUs.", "Our DFT code, r²SCAN+U single point, 4 runs (10 atoms, light settings): from 8 s (196 k-points) to 15 s (196 k-points, spin-polarised) on 4 vCPUs (Intel Xeon), summing to 51 s.", "Our DFT code, r²SCAN+U single point, 6 runs (20 atoms, spin-polarised, light settings): from 4 s (98 k-points) to 8 s (100 k-points) on 16 vCPUs (AMD EPYC), summing to 41 s.", "Our DFT code, r²SCAN+U single point with band energies (10 atoms, 7×7×7 k-mesh, bands at 92 k-points, spin-polarised): 11 s on 16 vCPUs (AMD EPYC).", "Our DFT code, r²SCAN+U single point with band energies, 2 runs (10 atoms, spin-polarised): 15 s (4×4×4 k-mesh, bands at 14 k-points) and 61 s (7×7×7 k-mesh, bands at 25 k-points) on 4 vCPUs (Intel Xeon).", "Our DFT code, r²SCAN+U+SOC single point with band energies (10 atoms, 4×4×4 k-mesh, bands at 14 k-points): 72 s on 4 vCPUs (Intel Xeon 6975P-C).", "Together these used 40 vCPU-minutes."]}}